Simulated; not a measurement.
{"formula": "Be2Sn2As3P", "space_group": "C2", "property": "point defect", "of": {"defect": "P vacancy"}, "method": {"name": "DD-RSH-CAM supercell at one k-point, with the atoms held where r²SCAN left them after a search in PBEsol, and corrected for its size", "program": "VASP 6.6.1, with our DFT code for the band gap and the permittivities, and pydefect 0.10.1 for the correction", "known_error": "Seven anion vacancies' levels were 0.2 eV from measured ones on average."}, "notes": ["Charges from +3 to −1 were calculated, in a supercell of 48 atoms whose images lie 10.4 Å apart. There, at one mean-value k-point, away from Γ, VASP relaxed twelve defect structures with PBEsol, and then, with r²SCAN, the best at each charge that the defect held. A relaxation stops, often at its first step in the second functional, once it is predicted to gain under 4 meV more in the first or 8 meV in the second, and that gain is counted. One that runs out of steps may have up to 50 meV left. The size correction (after Kumagai and Oba) uses a static permittivity of 12.8 to 13.1 by axis."], "structure": {"cell": {"a": 12.473, "b": 5.562, "c": 5.561, "beta": 116.28}, "sites": [["Be", "4c", 0.1214, 0, 0.3804], ["Sn", "4c", 0.1241, 0.4876, 0.87], ["As", "2a", 0, 0.7955, 0], ["As", "4c", 0.2499, 0.7439, 0.6952], ["P", "2b", 0, 0.1954, 0.5]], "relaxed_in": "r²SCAN", "starting_structure": "a calculated one from the Open Quantum Materials Database"}, "values": {"host_band_gap_eV": 1.38, "stable_charges": [1, 0, -1], "transition_levels": [{"charges": "+1/0", "above_valence_band_eV": 0.55, "below_conduction_band_eV": 0.83}, {"charges": "0/-1", "above_valence_band_eV": 0.87, "below_conduction_band_eV": 0.51}]}, "ground_state": {"method": "r²SCAN", "program": "our DFT code", "energy_above_hull_meV_per_atom": 3, "magnetic_order": "none"}, "notes_on_the_results": {"notes": ["VASP then ran DD-RSH-CAM on three of the defect's structures and on the perfect cell, with the atoms held. Those are the states that were stable in r²SCAN or might become so, and the hybrid hasn't tested any other charge. The valence-band top is the perfect cell's highest level, moved by r²SCAN's step from its k-point to the true top, and the gap of 1.4 eV is DD-RSH-CAM's by our DFT code. These values leave out spin–orbit coupling, which narrows the ground state's gap by 0.09 eV. DD-RSH-CAM's share of exact exchange falls from 100% at short range to 9% at long range, which is the inverse of the crystal's electronic permittivity, and is half way between at 0.4 Å.", "As the Fermi level rises through the gap, the defect's charge goes from +1 to 0, then −1. (+1/0) lies 0.55 eV above the valence-band top and 0.83 eV below the conduction-band bottom. (0/−1) lies 0.87 eV above the valence-band top and 0.51 eV below the conduction-band bottom.", "Counting from the valence-band top, the study from r²SCAN's energies, in HSE06's gap of 1.4 eV, has (+1/0) at 0.44 eV; (0/−1) at 0.82 eV. That puts (+1/0) 0.92 eV and (0/−1) 0.55 eV below HSE06's conduction-band bottom.", "At a charge of +1, its 2 nearest Be (at first 2.19 Å away) move about 0.5 Å outwards, and its 2 nearest Sn (at first 2.54 Å away) move about 0.25 Å inwards. At a charge of 0, with one unpaired electron and 69% of the atoms' spin on two Sn and two As, its 2 nearest Be (at first 2.19 Å away) move about 0.45 Å outwards, and its 2 nearest Sn (at first 2.54 Å away) move about 0.3 Å inwards. At a charge of −1, its 2 nearest Be (at first 2.19 Å away) move about 0.4 Å outwards, and its 2 nearest Sn (at first 2.54 Å away) move about 0.4 Å inwards.", "The remaining notes are on the crystal's structure and ground state.", "At its size, the gap in r²SCAN is typically 20 to 40% too narrow, by our tests, and can be under half the real one."]}, "run_times": {"this_property": ["Our DFT code, r²SCAN DFPT permittivity and Born charges with their ground state (8 atoms, 128 k-points, 432-point k-mesh for the density and further k-points of its own for the field's response): 76 s on 16 vCPUs (AMD EPYC).", "Our DFT code, RPA@r²SCAN dielectric matrix at one q-point with its ground state (8 atoms, 4 k-points, 722 empty bands, 150 eV screening cutoff): 18 s on 16 vCPUs (Intel Xeon).", "Our DFT code, DD-RSH-CAM single point (8 atoms, 5×5×5 k-mesh): 8.6 min on 16 vCPUs (AMD EPYC 7R43).", "Our DFT code, DD-RSH-CAM's screened stand-in single point with band energies (8 atoms, 5×5×5 k-mesh, bands at 3 k-points): 3.4 min on 16 vCPUs (Intel Xeon).", "Our DFT code, r²SCAN single point (8 atoms, 48 k-points): 5 s on 4 vCPUs (AMD EPYC 9R45).", "Our DFT code, HSE06 single point with band energies (8 atoms, 5×5×5 k-mesh, bands at 3 k-points): 2.9 min on 16 vCPUs (AMD EPYC).", "Our DFT code, r²SCAN single point with band energies (8 atoms, 135 k-points, bands at 4 k-points): 10 s on 4 vCPUs (Intel Xeon 6975P-C).", "Our DFT code, r²SCAN DFPT Γ-point phonons, permittivity and Born charges with their ground state (8 atoms, 128 k-points, 432-point k-mesh for the density and further k-points of its own for the field's response): 55 s on 16 vCPUs (AMD EPYC).", "pydefect, finite-size charge corrections, 13 runs: 2 to 3 s each on 4 vCPUs, summing to 27 s.", "Its runs, timed or not, include those on the perfect crystal, and the semilocal search for the defect's structures."]}}